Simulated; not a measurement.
{"material": "amorphous SiO₂/largely crystalline HfO₂ with an oxide layer of 50% Ho and 50% Tl", "family": "dipole layers between amorphous silica and largely crystalline hafnia", "design": {"dopant": "Ho", "codopant": "Tl", "share": 50}, "added_cations_1e14_per_cm2": {"Ho": 3.63, "Tl": 3.63}, "method": "Learned potentials made this structure. NEP89 quenched the two films, and PET-MAD relaxed them, and then, with every mass set to 25 u, melted the middle of the stack at 5000 K, held it at 3200 K for 4.5 ps, cooled it to 1400 K in 9 ps and then to 100 K, and relaxed it. r²SCAN in our DFT code at 500 eV (PAW, Γ point, dipole correction) then relaxed it for up to 12 steps, towards 0.12 eV/Å. Atoms tagged 0 stayed where the potentials put them, and those tagged 2 moved as one body. The undoped stacks' and crystalline oxides' values were calculated beforehand in our DFT code, with the same PAW files. A threshold shift is the vacuum step of a blank, which is the same stack with a layer of HfO₂, less this stack's. The learned potential is poor for open 4f shells, so it melted Y in place of Ho, and only the DFT relaxation tells the two apart. There Ho is trivalent, with its 4f electrons held in the core, so their levels are left out of the gap.", "check_against_measurements": "This method missed its check: for six elements, differences between mean shifts were 0.32 V off, where 0.25 was allowed and predicting no change gives 0.44. That supports a large change's direction, and not its size. The other quantities are unchecked. No measured shift was compared for Ho. No measured shift was compared for Tl.", "limits": "There is no silicon channel, gate metal or fixed charge, and the layer was put at the interface by hand. The potentials have no explicit long-range electrostatics. PET-MAD's energies favour large dipoles more than r²SCAN's do, so it probably exaggerates differences between layers. The slab's free faces can set its gap. The melt's height is fixed by an assumed volume for each oxide, which the added thickness mostly repeats.", "note": "This is one small glass. Its step scatters from glass to glass by 0.6 to 1.2 V, depending on the layer, so only the mean of many is a prediction. A state's shares are as our DFT code divides it among the atoms, and another division would give other shares.", "caution": "Some of these results are doubtful; see the notes after them.", "zero_of_the_shifts": "The blank only adds HfO₂ to HfO₂, which should shift nothing, yet its vacuum step lies 0.26 ± 0.05 V from that of the stack with no layer, for an unknown cause. So the zero of these shifts is unsure by about that much, and those from the blank were mostly more negative than the measured ones.", "threshold_shift_of_all_cells_V": {"mean": -0.807, "standard_error": 0.076, "cells": 126, "mean_from_the_stack_with_no_layer": -0.536}, "r2SCAN": {"vacuum_step_hafnia_less_silica_eV": -1.552, "slab_gap_eV": 3.907, "highest_filled_state_shares": {"Si": 0.02, "O": 0.8, "Hf": 0.01, "Tl": 0.16, "Ho": 0.01}, "lowest_empty_state_shares": {"Si": 0.0, "O": 0.39, "Hf": 0.6, "Tl": 0.0, "Ho": 0.0}, "threshold_shift_V": 0.311, "largest_force_left_eV_per_angstrom": 0.111, "dopants": {"Ho": {"effective_coordination_number": 4.64, "oxygen_bond_angstrom": 2.203, "share_of_its_oxygens_on_Si": 0.47, "share_of_its_oxygens_on_Hf": 0.53}, "Tl": {"effective_coordination_number": 3.86, "oxygen_bond_angstrom": 2.692, "share_of_its_oxygens_on_Si": 0.81, "share_of_its_oxygens_on_Hf": 0.38}}, "Si_O_Si_bridges": 40, "oxygens_on_one_Si": 16, "O_O_bonds": 0}, "structure_from_the_learned_potentials": {"cell_angstrom": [10.5, 10.5, 29.0], "elements": "Si Si O O O O Si Si O Si Si Si O O Si O O O O O Si Si Si O Si Si O O Si Si O Si O O O O O Si Si O O O O O O O O O O O Si O Si O O O Si O O O Si O O O O O O O O Si Si O O O O O Hf Hf Hf O O O Hf O O O O O Hf O Hf O Hf O O O O Hf O O Hf O Hf Hf Hf O O Hf Hf O Hf O O O O O Hf O O O O O Hf Hf Hf O Hf O Hf O O O O O O Hf O O O O O Hf O Hf Tl Ho O Tl Tl O O O O Ho Ho Ho Tl O O O", "tags": "1110111010001000001010101001111100010000111001100100101001011110011001011121111112121222212121211222122211121122221211122121211222111122222211211111111111111111", "positions_angstrom": [[2.286, 0.498, 12.23], [8.081, 1.13, 9.119], [1.777, 5.642, 9.444], [2.651, 1.291, 7.151], [3.494, 1.405, 12.789], [9.705, 8.947, 11.972], [8.363, 7.991, 11.684], [8.625, 1.405, 6.042], [8.842, 6.444, 11.993], [2.862, 2.906, 7.082], [1.826, 6.92, 8.434], [10.411, 3.842, 5.992], [7.572, 4.655, 13.549], [6.499, 3.457, 7.315], [7.624, 4.631, 7.359], [4.256, 3.054, 6.16], [7.015, 5.874, 6.535], [8.949, 10.359, 5.619], [7.219, 8.466, 12.708], [7.37, 8.236, 5.493], [0.027, 9.254, 13.387], [3.783, 0.12, 7.188], [2.106, 4.052, 9.701], [3.461, 9.398, 6.157], [5.007, 8.19, 16.604], [7.291, 8.768, 8.7], [8.755, 1.414, 7.685], [10.164, 4.355, 13.172], [0.389, 4.142, 14.669], [7.304, 3.922, 10.155], [0.206, 2.585, 15.276], [6.713, 4.373, 14.902], [2.096, 7.242, 5.288], [6.136, 8.044, 7.809], [7.091, 1.838, 5.555], [5.154, 4.301, 14.256], [9.135, 4.276, 6.904], [0.604, 6.722, 5.776], [6.324, 7.329, 6.346], [3.176, 3.6, 8.54], [1.086, 1.407, 11.594], [1.489, 10.015, 13.265], [7.198, 2.354, 9.664], [7.843, 4.937, 8.923], [9.776, 2.42, 5.41], [7.763, 8.11, 10.134], [1.713, 8.288, 9.302], [1.421, 3.504, 6.575], [3.222, 7.095, 7.611], [8.539, 3.975, 11.213], [3.409, 7.758, 6.133], [8.639, 8.682, 7.74], [8.782, 4.886, 12.518], [4.869, 7.239, 5.624], [2.855, 9.943, 11.093], [10.0, 7.893, 5.51], [8.78, 8.806, 6.092], [1.262, 0.364, 9.234], [7.026, 10.352, 8.947], [5.91, 4.184, 10.916], [0.472, 1.501, 10.101], [6.929, 2.965, 15.662], [0.813, 3.02, 9.572], [5.224, 0.85, 6.964], [3.758, 9.966, 8.65], [9.636, 10.271, 14.325], [2.766, 3.998, 11.151], [0.204, 5.249, 5.155], [0.657, 6.54, 7.393], [2.4, 9.752, 9.556], [5.748, 2.313, 6.443], [9.396, 1.065, 10.097], [1.958, 4.487, 14.287], [5.634, 2.584, 20.038], [7.702, 2.584, 23.84], [6.088, 9.539, 20.195], [7.415, 5.976, 17.818], [4.864, 4.53, 19.736], [4.841, 7.932, 19.735], [10.24, 5.271, 15.603], [8.649, 2.409, 19.602], [2.452, 6.089, 23.833], [9.822, 7.864, 19.648], [10.144, 2.587, 23.782], [8.717, 6.186, 19.597], [7.704, 6.083, 23.835], [2.445, 9.588, 23.837], [10.097, 7.84, 21.826], [8.848, 7.836, 23.412], [5.842, 4.537, 18.023], [6.261, 9.584, 22.312], [2.994, 3.082, 16.625], [8.849, 0.833, 23.414], [0.923, 7.789, 18.404], [7.375, 4.331, 22.023], [3.763, 8.811, 17.477], [8.764, 9.656, 19.376], [3.596, 0.835, 23.413], [4.848, 0.834, 21.828], [7.377, 0.832, 22.026], [1.949, 2.671, 18.209], [4.848, 7.833, 21.826], [3.596, 7.837, 23.41], [3.598, 4.336, 23.414], [9.929, 0.893, 19.754], [6.139, 0.606, 18.161], [0.783, 9.71, 20.092], [1.012, 6.089, 22.306], [7.46, 9.576, 17.67], [5.97, 7.661, 17.956], [6.262, 6.083, 22.311], [7.376, 7.835, 22.024], [4.848, 4.334, 21.829], [10.099, 0.835, 21.827], [2.129, 6.217, 16.787], [10.144, 6.088, 23.78], [1.918, 5.849, 18.695], [1.072, 9.699, 16.473], [3.149, 1.021, 18.577], [2.126, 7.84, 22.018], [2.127, 0.838, 22.021], [3.513, 9.442, 19.917], [6.261, 2.581, 22.313], [10.335, 0.73, 15.966], [1.009, 9.589, 22.307], [0.551, 1.084, 18.022], [4.83, 0.636, 19.702], [10.14, 9.589, 23.782], [1.012, 2.588, 22.309], [2.45, 2.588, 23.838], [8.496, 4.323, 17.968], [0.638, 6.043, 20.246], [6.062, 6.153, 20.216], [3.012, 4.023, 19.23], [4.886, 9.584, 23.78], [8.849, 4.333, 23.41], [4.892, 2.584, 23.786], [4.894, 6.088, 23.786], [7.697, 9.584, 23.845], [2.126, 4.337, 22.023], [3.624, 6.374, 19.54], [9.697, 4.271, 19.637], [10.098, 4.334, 21.824], [2.045, 9.694, 18.345], [1.544, 6.319, 12.356], [0.225, 7.267, 16.171], [0.732, 2.537, 20.193], [5.26, 7.168, 13.034], [7.272, 0.279, 13.43], [4.57, 7.075, 15.565], [7.014, 5.64, 15.889], [8.692, 7.776, 17.496], [6.132, 9.264, 16.091], [7.14, 2.616, 17.806], [4.419, 3.398, 12.262], [3.514, 4.993, 15.664], [4.27, 1.178, 15.527], [0.629, 4.285, 18.237], [0.28, 7.862, 14.128], [8.562, 0.547, 16.901]]}, "structure_after_r2SCAN": {"cell_angstrom": [10.5, 10.5, 29.0], "elements": "Si Si O O O O Si Si O Si Si Si O O Si O O O O O Si Si Si O Si Si O O Si Si O Si O O O O O Si Si O O O O O O O O O O O Si O Si O O O Si O O O Si O O O O O O O O Si Si O O O O O Hf Hf Hf O O O Hf O O O O O Hf O Hf O Hf O O O O Hf O O Hf O Hf Hf Hf O O Hf Hf O Hf O O O O O Hf O O O O O Hf Hf Hf O Hf O Hf O O O O O O Hf O O O O O Hf O Hf Tl Ho O Tl Tl O O O O Ho Ho Ho Tl O O O", "tags": "1110111010001000001010101001111100010000111001100100101001011110011001011121111112121222212121211222122211121122221211122121211222111122222211211111111111111111", "positions_angstrom": [[2.247, 0.544, 12.188], [8.068, 1.136, 9.112], [1.778, 5.645, 9.437], [2.651, 1.291, 7.151], [3.454, 1.455, 12.75], [9.647, 9.014, 11.86], [8.325, 8.022, 11.658], [8.625, 1.405, 6.042], [8.818, 6.479, 11.949], [2.862, 2.906, 7.082], [1.826, 6.92, 8.434], [10.411, 3.842, 5.992], [7.466, 4.766, 13.512], [6.499, 3.457, 7.315], [7.624, 4.631, 7.359], [4.256, 3.054, 6.16], [7.015, 5.874, 6.535], [8.949, 10.359, 5.619], [7.19, 8.47, 12.703], [7.37, 8.236, 5.493], [-0.083, 9.387, 13.281], [3.783, 0.12, 7.188], [2.09, 4.055, 9.683], [3.461, 9.398, 6.157], [4.654, 8.461, 16.422], [7.291, 8.768, 8.7], [8.755, 1.414, 7.685], [10.07, 4.382, 13.107], [0.257, 4.29, 14.615], [7.251, 3.922, 10.127], [0.101, 2.756, 15.28], [6.5, 4.585, 14.802], [2.096, 7.242, 5.288], [6.136, 8.044, 7.809], [7.091, 1.838, 5.555], [4.964, 4.553, 14.11], [9.135, 4.276, 6.904], [0.604, 6.722, 5.776], [6.324, 7.329, 6.346], [3.176, 3.6, 8.54], [1.071, 1.461, 11.541], [1.409, 10.088, 13.212], [7.169, 2.354, 9.637], [7.843, 4.937, 8.923], [9.776, 2.42, 5.41], [7.703, 8.097, 10.126], [1.707, 8.295, 9.294], [1.421, 3.504, 6.575], [3.222, 7.095, 7.611], [8.449, 3.978, 11.216], [3.409, 7.758, 6.133], [8.639, 8.682, 7.74], [8.689, 4.935, 12.481], [4.869, 7.239, 5.624], [2.832, 9.973, 11.079], [10.0, 7.893, 5.51], [8.78, 8.806, 6.092], [1.248, 0.373, 9.206], [7.026, 10.352, 8.947], [5.84, 4.189, 10.852], [0.452, 1.523, 10.052], [6.628, 3.186, 15.592], [0.791, 3.039, 9.516], [5.224, 0.85, 6.964], [3.758, 9.966, 8.65], [9.49, 10.457, 14.118], [2.721, 4.003, 11.146], [0.204, 5.249, 5.155], [0.657, 6.54, 7.393], [2.385, 9.764, 9.539], [5.748, 2.313, 6.443], [9.382, 1.086, 10.085], [1.816, 4.655, 14.26], [5.241, 2.832, 19.851], [7.263, 2.831, 23.672], [5.677, 9.776, 20.038], [7.023, 6.238, 17.722], [4.442, 4.774, 19.566], [4.454, 8.176, 19.561], [10.017, 5.418, 15.476], [8.254, 2.622, 19.411], [2.013, 6.336, 23.666], [9.44, 8.105, 19.457], [9.704, 2.834, 23.615], [8.332, 6.426, 19.461], [7.265, 6.33, 23.667], [2.006, 9.835, 23.669], [9.658, 8.086, 21.658], [8.409, 8.083, 23.244], [5.399, 4.796, 17.831], [5.822, 9.831, 22.144], [2.783, 3.362, 16.57], [8.41, 1.08, 23.247], [0.565, 8.008, 18.238], [6.936, 4.577, 21.855], [3.418, 9.108, 17.279], [8.373, 9.906, 19.214], [3.156, 1.082, 23.245], [4.409, 1.081, 21.66], [6.938, 1.078, 21.859], [1.568, 2.921, 18.002], [4.409, 8.08, 21.658], [3.157, 8.084, 23.242], [3.159, 4.583, 23.246], [9.545, 1.13, 19.587], [5.785, 0.841, 18.01], [0.378, 9.932, 19.934], [0.573, 6.336, 22.139], [7.116, 9.822, 17.494], [5.588, 7.917, 17.779], [5.823, 6.33, 22.144], [6.937, 8.082, 21.857], [4.409, 4.581, 21.662], [9.66, 1.082, 21.659], [1.846, 6.411, 16.658], [9.706, 6.335, 23.612], [1.543, 6.068, 18.553], [0.756, 9.89, 16.317], [2.758, 1.273, 18.445], [1.687, 8.086, 21.85], [1.688, 1.085, 21.853], [3.115, 9.663, 19.737], [5.822, 2.828, 22.145], [10.044, 0.902, 15.816], [0.57, 9.835, 22.139], [0.205, 1.272, 17.873], [4.442, 0.879, 19.527], [9.701, 9.835, 23.614], [0.573, 2.834, 22.141], [2.011, 2.835, 23.67], [8.072, 4.567, 17.857], [0.236, 6.29, 20.081], [5.675, 6.388, 20.026], [2.586, 4.244, 19.118], [4.448, 9.831, 23.612], [8.41, 4.579, 23.242], [4.454, 2.831, 23.618], [4.455, 6.335, 23.618], [7.258, 9.831, 23.677], [1.688, 4.584, 21.855], [3.247, 6.604, 19.386], [9.311, 4.497, 19.477], [9.659, 4.58, 21.656], [1.667, 9.94, 18.196], [1.409, 6.403, 12.28], [-0.072, 7.404, 16.041], [0.313, 2.784, 20.025], [5.086, 7.343, 12.864], [6.996, 0.248, 13.418], [4.249, 7.322, 15.398], [6.737, 5.877, 15.769], [8.338, 7.998, 17.38], [5.799, 9.512, 15.898], [6.703, 2.889, 17.723], [4.382, 3.443, 12.224], [3.348, 5.237, 15.597], [3.965, 1.354, 15.469], [0.233, 4.526, 18.072], [0.108, 8.003, 14.052], [8.24, 0.702, 16.666]]}, "notes_on_the_results": {"known_limit": "Where our DFT code holds a lanthanide's 4f shell in the core, it uses pslibrary's PAW files with an added f projector. That projector was set by agreement with VASP, so a repeat in VASP isn't wholly independent. "}, "run_times": ["melt and quench of 2 cells with the learned potential PET-MAD, 64 runs (160 atoms): 2,707 to 10,926 s each on 4 vCPUs (AMD EPYC, Intel Xeon).", "r²SCAN relaxation in our DFT code, 126 runs (160 atoms): 123 to 1,698 s each on 16 vCPUs (AMD EPYC, Intel Xeon).", "HSE06 single point in our DFT code, 4 runs (160 atoms): 469 to 783 s each on 16 vCPUs (AMD EPYC, Intel Xeon)."]}